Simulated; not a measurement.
{"formula": "Li4Y3US8", "space_group": "R-3m", "property": "orbital make-up of the electronic states", "method": {"name": "r²SCAN, with Löwdin's projections of the states", "program": "our DFT code", "known_error": "In our tests on 61 crystals, our DFT code and VASP agreed within 0.05 eV on a centre and 1 point on a share nine times in ten, but another choice of orbitals often changes a share by 10 to 60% of itself, and typically moves a centre by 0.1 eV, or by 0.3 for an early metal's d and 0.7 for a metal's p."}, "notes": ["Our DFT code projects the states on free atoms' orbitals, made orthogonal by Löwdin's method, and our own script averages over energy, so counts and shares are approximate.", "A shell's centre is the mean energy of the middle 80% of its filled states, over all its element's atoms, and its marks are the means around their 10% and 90% points. Its count includes its share of the bonds, so a formally empty shell has one too.", "Energies are from the Fermi level, and states are counted down to −12 eV, or −17 for Y 4d, U 6d and S 3p. A shell may have gaps between its marks, so its centre is a mean and needn't be a level. Weight in a distant band can pull a mark far out, and the centre too.", "In reality the 5f states of U are much changed by spin–orbit coupling and by correlation, which are left out, so their figures are only a rough guide.", "Densities of states are of both spins, and are converged to about 5%, except beside narrow peaks and in dips. Those at the Fermi level are averaged over about 0.1 eV, so beside a steep edge they take in its tail.", "The rest of the states lies in shells that aren't named, such as most elements' outer s, or in no orbital, as between the atoms. Most metals' empty p shells aren't projected on, so their neighbours' counts and shares take in part of that weight.", "The d shells of Y and U are wide enough to take in part of the neighbours' states, so their weight in the filled states and at the Fermi level can be too high.", "The remaining notes are on the crystal's structure and ground state.", "A partly filled 5f shell has several states in r²SCAN, and a calculation can end in one that is up to 0.1 eV per atom above the lowest, with another gap and another ranking of the magnetic orders.", "The ground state's moments on uranium are the spins alone, without the orbital moments that spin–orbit coupling brings. The real moments on uranium, and their order, may be quite different, or they may vanish.", "r²SCAN puts the filled 5f levels of uranium too high and the empty ones too low, which can close a gap, and then makes its magnetic order unreliable.", "r²SCAN can give a metal moments that are too large, or that the real one lacks, and can choose the wrong order."], "caution": "The crystal's structure or ground state is in some doubt; see the notes after the results.", "values": {"filled_shells": {"Y 4d": {"electrons_per_atom": 1.8, "centre_eV": null, "lower_mark_eV": null, "upper_mark_eV": -3.0}, "U 6d": {"electrons_per_atom": 2.1, "centre_eV": null, "lower_mark_eV": null, "upper_mark_eV": -3.5}, "U 5f": {"electrons_per_atom": 3.1, "centre_eV": -0.7, "lower_mark_eV": -3.4, "upper_mark_eV": -0.2}, "S 3p": {"electrons_per_atom": 4.9, "centre_eV": -4.04, "lower_mark_eV": -5.3, "upper_mark_eV": -3.0}}, "states_at_the_fermi_level_per_eV_per_atom": 0.046, "mean_states_per_eV_per_atom_in_ranges_from_the_fermi_level": {"−1.5 to 0 eV": 0.12, "−0.3 to 0 eV": 0.23, "0 to 0.3 eV": 0.048, "0 to 1.5 eV": 0.42}, "shares_at_the_fermi_level_percent": {"U 5f": 68, "Y 4d": 13, "S 3p": 12, "U 6d": 4, "the rest": 3}, "states_at_the_fermi_level_per_eV_per_atom_of_its_element": {"Y 4d": 0.031, "U 6d": 0.032, "U 5f": 0.5, "S 3p": 0.011}}, "structure": {"cell": {"a": 7.87, "c": 18.545}, "sites": [["Li", "3a", 0, 0, 0], ["Li", "9e", 0.5, 0, 0], ["Y", "9d", 0.5, 0, 0.5], ["U", "3b", 0, 0, 0.5], ["S", "6c", 0, 0, 0.2498], ["S", "18h", 0.1691, 0.8309, 0.584]], "relaxed_in": "r²SCAN", "starting_structure": "a calculated one from the Alexandria database"}, "ground_state": {"method": "r²SCAN", "program": "our DFT code", "energy_above_hull_meV_per_atom": 20, "magnetic_order": "ferromagnetic", "kind_of_order_is_decided_in_this_method": false}, "notes_on_the_results": {"notes": ["Part of Y 4d lies far down, among the s bands, which pull its lower mark down to −13.3 eV, and can pull its centre too, which comes out at −5.22 eV, so neither is given as a value.", "Part of U 6d lies far down, among the s bands, which pull its lower mark down to −13.9 eV, and can pull its centre too, which comes out at −5.98 eV, so neither is given as a value.", "Within 1.5 eV of the Fermi level the density of states, per eV and atom and averaged over about 0.1 eV, is highest (1.19) at +1.45 eV. Unaveraged, it is under 0.002, as in a gap or a very light band, from about −2.41 to −0.56 eV.", "The remaining notes are on the crystal's structure and ground state.", "The magnetic order is undecided, since the lowest states are too close to rank with confidence.", "The ground state's bands, in r²SCAN, touch or overlap only slightly, and that functional can close a real gap.", "Spin–orbit coupling takes the ground state's density of states at the Fermi level from 0.05 to 0.07 per eV per atom."]}, "run_times": {"this_property": ["Our DFT code, r²SCAN single point with density of states (16 atoms, 6×6×6 k-mesh, 11×11×11 k-mesh for the density of states, spin-polarised): 33 s on 16 vCPUs (AMD EPYC)."]}}